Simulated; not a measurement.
{"title": "Co-reactant's ligand exchange, on α-cristobalite SiO₂(101) with 4.9 single silanols per nm²: first WCl₅ binds at O–H and loses Cl as HCl; and in this step N₂H₄ replaces the grafted group's Cl with NHNH₂, releasing HCl", "sort": "co-reactant's ligand exchange", "process": "Steps of this sort occur in a co-reactant's half-cycle of atomic layer deposition. These molecules and this surface are one of many combinations that were calculated for comparison, and need not be a working process.", "equation": "O–WCl₄* + N₂H₄ → O–WCl₃(NHNH₂)* + HCl", "notation": "A star marks what is bound to the surface. The atoms before a grafted atom count the surface's hydrogens that its ligands have taken, and it may be bonded to more.", "surface": "α-cristobalite SiO₂(101) with 4.9 single silanols per nm², carrying the product of O–H* + WCl₅ → O–WCl₄* + HCl. Its W atom is bonded to one O and one OH of the face's own", "molecules": ["WCl₅, tungsten pentachloride", "N₂H₄, hydrazine", "HCl, hydrogen chloride"], "series": [{"series": "on several surfaces: first WCl₅ binds at X–H and loses Cl as HCl; and in this step N₂H₄ replaces the grafted group's Cl with NHNH₂, releasing HCl", "what_changes": "the surface", "here": "α-cristobalite SiO₂(101) with 4.9 single silanols per nm²"}, {"series": "on α-cristobalite SiO₂(101) with 4.9 single silanols per nm²: first MCl₅ binds at O–H and loses Cl as HCl; and in this step N₂H₄ replaces the grafted group's Cl with NHNH₂, releasing HCl", "what_changes": "the central atom M", "here": "W"}, {"series": "on α-cristobalite SiO₂(101) with 4.9 single silanols per nm²: first WCl₅ binds at O–H and loses Cl as HCl; and in this step HY replaces the grafted group's Cl with Y, releasing HCl", "what_changes": "the molecule HY", "here": "N₂H₄"}], "method": {"slab": "The slab was cut from the bulk crystal, with two sheets of tetrahedra. Its lowest layers are held at the bulk's places, and their cut bonds are capped with H. Its top was annealed with the learned potential PET-MAD-S 1.6, and r²SCAN+rVV10 then chose among several forms. The cell has r²SCAN+rVV10's own lattice constants. For this record DFT relaxed all but the 40 held atoms of the slab's 116 (WSi₃₂H₁₅O₆₄Cl₄), in a periodic cell of 12.86 by 12.86 Å at 99° (1.63 nm²) that is 25 Å high.", "dft": "Plane-wave PAW DFT in our DFT code, with a cutoff of 540 eV (around which the plane waves fade out), the Γ point alone, Gaussian smearing of 0.01 eV and a dipole correction. Each gas is one molecule in a box, at the same cutoff. Structures were converged on r²SCAN+rVV10's own forces, to 0.03 eV/Å unless a doubt says otherwise, by our optimiser, in which a learned potential only chooses the next point. Each energy is then a single point with a search for lower electronic states, magnetic ones included. The values in HSE06-D3(BJ), rev-vdW-DF2 and RPBE are such single points on r²SCAN+rVV10's structures, and not those methods' own minima or saddles. RPBE has no dispersion term, so can put a state that dispersion binds, as it does a large adsorbed molecule, far too high.", "search": "Paths were searched with the potential PET-MAD (PET-MAD-S 1.6, learned from r²SCAN without spin), with D3(BJ) added. From 12 choices of reacting atoms it relaxed 284 poses with the bonds half made, tried to climb from 51 of them to saddles, and drove the bonds from 20 other starts, and found 22 paths, repeats included. The choices were of these sorts: at the grafted W, with the molecule's hydrogen going straight to the Cl; at the grafted W, with the molecule's proton passed on by an OH bonded to one Si; at the grafted W, with the molecule's proton passed on by an OH bonded to one Si and one W. A second learned potential made 189 further searches for saddles and relaxed 200 poses of the adsorbed gas. The path that is given began as the second potential's proposal. 5 of the lowest paths were then tried in DFT. The record gives one that runs downhill from the gas if there is one, and otherwise the lowest, preferring those without side reactions. Each saddle has a negative curvature in DFT, and was followed down on both sides. A lower path, or another reaction altogether, may exist. Any barrier between the gas and the path's start wasn't searched for in DFT.", "clusters": "A value “on a cluster” is the slab's in HSE06-D3(BJ), plus the named method's less HSE06-D3(BJ)'s on H13Cl4N2O3Si2W, which is cut from each structure around the reacting atoms, with H on its 7 cut bonds. A gas is its own cluster. Those runs are our DFT code's, all-electron and scalar-relativistic, with the functionals in x2c-TZVPPall with added diffuse functions, and with no counterpoise correction. Whatever the cluster leaves out, such as most of a molecule's binding by dispersion, stays the hybrid's. As a test of the cut, the change from r²SCAN+rVV10 to HSE06-D3(BJ) in the barrier differs by 0.02 eV between cluster and slab, or 1% of that value.", "zero_point_terms": "They are harmonic, from the vibrations of 17 atoms at and around the reacting bonds, with all the others held. Each is for r²SCAN+rVV10's own states, and needn't suit a method whose value is between others.", "warnings": "The optimiser's points go through the program's interface for dynamics, which can warn of a trajectory's energy whenever the search jumps to an unrelated structure. A real change of electronic state at a given structure shows against its single point, and is then listed as a doubt."}, "known_errors": ["This sort of step missed our check against measurements. Against 4 measured apparent activation energies, of silanes with silica's OH and of water with Al–CH₃, with zero-point terms added, r²SCAN+rVV10 was off by 0.27 eV on average (31% of their mean size), and too low in 2. On the same structures the error was 0.26 eV (30%) in HSE06-D3(BJ), 0.28 eV (33%) in rev-vdW-DF2, 0.48 eV (56%) in RPBE. Of 5 differences over 0.3 eV between those cases, r²SCAN+rVV10 had the right sign in 3, and was off by 0.45 eV (55%) on average. One reference was measured in supercritical CO₂, and one is our slope through two measured rates. No barrier of a metal precursor, or on a nitride, was checked. As a rough test of energies, one molecule's ligand exchanges in r²SCAN+rVV10 released this share of a whole cycle's measured heat, which includes the film's condensation: 72% for Al₂O₃.", "In 97 random steps of this kind, searched with one potential, a second search with twice the tries found a path more than 0.1 eV lower, or one with no barrier, in 16, where barriers averaged 0.9 eV. Three slower ones hadn't ended, and neither search can find a mechanism that wasn't among its routes.", "On our structures, mostly of non-metals, VASP's single points repeated 133 of r²SCAN+rVV10's barriers to 0.008 eV on average (1% of their mean size), and 159 reaction energies to 0.012 eV (1%). A finer k-mesh moved such values by under 0.01 eV on average (under 1%), and by 0.17 eV at most.", "Energies are electronic ones, extrapolated to no smearing, with no zero-point, thermal or entropy terms and no spin–orbit coupling. They hold for this slab and coverage, and the slab's size wasn't varied for this case."], "doubts": ["Some of these results are doubtful; see the notes after them."], "reacting_bonds": {"site_and_mechanism": "at the grafted W, with the molecule's proton passed on by an OH bonded to one Si", "bonds_to_form": ["W112–N117", "H119–O105", "H109–Cl115"], "bonds_to_break": ["N117–H119", "O105–H109"], "bonds_free_to_break_or_stay": ["W112–Cl115"]}, "outcome": "One saddle was found on the path. The path's largest rise is from the adsorbed complex to the products apart.", "values": [{"quantity": "barrier", "definition": "The energy of the saddle less that of the adsorbed complex. The path itself starts 0.21 eV above the latter, and no barrier between those two was calculated.", "eV": {"r²SCAN+rVV10": 1.33, "HSE06-D3(BJ)": 1.38, "rev-vdW-DF2": 1.29, "RPBE": 1.32, "ωB97M-V on a cluster": 1.3}, "agreement": "The slab's 3 methods with dispersion span 0.09 eV, or 7% of r²SCAN+rVV10's value.", "zero_point_term_to_add_eV": {"r²SCAN+rVV10": -0.14}}, {"quantity": "saddle's energy from the gas", "definition": "The energy of the saddle less that of the reactants apart. It's negative where the saddle lies below the gas's level.", "eV": {"r²SCAN+rVV10": -0.48, "HSE06-D3(BJ)": -0.42, "rev-vdW-DF2": -0.38, "RPBE": 0.11, "ωB97M-V on a cluster": -0.47}, "agreement": "The slab's 3 methods with dispersion agree on the sign, and span 0.10 eV, or 21% of r²SCAN+rVV10's value. RPBE, without dispersion, has the opposite sign to r²SCAN+rVV10.", "zero_point_term_to_add_eV": {"r²SCAN+rVV10": -0.05}}, {"quantity": "reverse barrier, with further reactions", "definition": "The energy of the saddle less that of the path's end. It isn't that of the equation as written, since other bonds have changed too (in the path's end, O104–H109 formed, and H109–Cl115 parted).", "eV": {"r²SCAN+rVV10": 0.27, "HSE06-D3(BJ)": 0.28, "rev-vdW-DF2": 0.25, "RPBE": 0.14, "ωB97M-V on a cluster": 0.2}, "agreement": "The slab's 3 methods with dispersion span 0.03 eV, or 11% of r²SCAN+rVV10's value.", "zero_point_term_to_add_eV": {"r²SCAN+rVV10": -0.01}}, {"quantity": "largest rise", "definition": "Each method's own largest rise from one state to a later one, between the reactants and the products, among the states that it calculated. In r²SCAN+rVV10 it's from the adsorbed complex to the products apart.", "eV": {"r²SCAN+rVV10": 1.83, "HSE06-D3(BJ)": 1.75, "rev-vdW-DF2": 1.68, "RPBE": 1.32, "ωB97M-V on a cluster": 1.77}, "agreement": "The slab's 3 methods with dispersion span 0.15 eV, or 8% of r²SCAN+rVV10's value.", "zero_point_term_to_add_eV": {"r²SCAN+rVV10": -0.23}}, {"quantity": "adsorption energy", "definition": "The energy of the adsorbed complex less that of the reactants apart. It's negative where the gas binds. The value includes a change of the surface's own, in which O104–W112 parted. Only places near the reacting sites were searched.", "eV": {"r²SCAN+rVV10": -1.81, "HSE06-D3(BJ)": -1.8, "rev-vdW-DF2": -1.68, "RPBE": -1.21, "ωB97M-V on a cluster": -1.77}, "agreement": "The slab's 3 methods with dispersion agree on the sign, and span 0.13 eV, or 7% of r²SCAN+rVV10's value. RPBE, without dispersion, has the same sign as r²SCAN+rVV10.", "zero_point_term_to_add_eV": {"r²SCAN+rVV10": 0.09}}, {"quantity": "reaction energy", "definition": "The energy of the products apart less that of the reactants apart. It's negative where the step releases energy. The surface after was relaxed from this path's end, and may not be in its lowest form.", "eV": {"r²SCAN+rVV10": 0.02, "HSE06-D3(BJ)": -0.06, "rev-vdW-DF2": 0.01, "RPBE": -0.09, "ωB97M-V on a cluster": 0.0}, "agreement": "The slab's 3 methods with dispersion lie on both sides of zero, and span 0.08 eV.", "zero_point_term_to_add_eV": {"r²SCAN+rVV10": -0.13}}, {"quantity": "reaction energy to the lowest product found"}, {"quantity": "reaction energy before anything leaves, with further reactions", "definition": "The energy of the path's end less that of the reactants apart. It isn't that of the equation as written, since other bonds have changed too (in the path's end, O104–H109 formed, and H109–Cl115 parted).", "eV": {"r²SCAN+rVV10": -0.75, "HSE06-D3(BJ)": -0.7, "rev-vdW-DF2": -0.63, "RPBE": -0.03, "ωB97M-V on a cluster": -0.66}, "agreement": "The slab's 3 methods with dispersion agree on the sign, and span 0.12 eV, or 16% of r²SCAN+rVV10's value.", "zero_point_term_to_add_eV": {"r²SCAN+rVV10": -0.04}}, {"quantity": "desorption energy of what leaves, with further reactions", "definition": "The energy of the products apart less that of the path's end. It includes the surface's relaxation afterwards, and no barrier to it was searched for. It isn't that of the equation as written, since other bonds have changed too (in the path's end, O104–H109 formed, and H109–Cl115 parted).", "eV": {"r²SCAN+rVV10": 0.77, "HSE06-D3(BJ)": 0.65, "rev-vdW-DF2": 0.64, "RPBE": -0.05, "ωB97M-V on a cluster": 0.66}, "agreement": "The slab's 3 methods with dispersion agree on the sign, and span 0.13 eV, or 17% of r²SCAN+rVV10's value. RPBE, without dispersion, has the opposite sign to r²SCAN+rVV10.", "zero_point_term_to_add_eV": {"r²SCAN+rVV10": -0.09}}], "rate_constants": {"about": "log₁₀ of rates in s⁻¹ over one saddle at one site, by harmonic transition-state theory. Each takes its method's energies, and r²SCAN+rVV10's quantum vibrations of the atoms that the zero-point terms cover, with those under 50 cm⁻¹ raised to that. The spread is that of the methods with dispersion. It isn't the whole error, since tunnelling, other paths, anharmonic motion and the other atoms' entropy are left out. None is given where a barrier is too low for the theory, or from a molecule that the method binds by under 3kT. They haven't been checked against measurements, and aren't rates of growth or etching.", "tables": [{"of": "From the adsorbed complex over the saddle. The molecule can desorb instead, so this doesn't rank gases by how readily they react. The products lie above this saddle, so the whole step can be far slower.", "rates": [{"celsius": 100, "log10_per_second": {"r²SCAN+rVV10": -3.3, "HSE06-D3(BJ)": -4.0, "rev-vdW-DF2": -2.8, "RPBE": -3.1, "ωB97M-V on a cluster": -2.9}, "spread_in_decades": 1.2}, {"celsius": 200, "log10_per_second": {"r²SCAN+rVV10": 0.1, "HSE06-D3(BJ)": -0.4, "rev-vdW-DF2": 0.5, "RPBE": 0.3, "ωB97M-V on a cluster": 0.5}, "spread_in_decades": 0.9}, {"celsius": 300, "log10_per_second": {"r²SCAN+rVV10": 2.4, "HSE06-D3(BJ)": 1.9, "rev-vdW-DF2": 2.7, "RPBE": 2.5, "ωB97M-V on a cluster": 2.7}, "spread_in_decades": 0.8}, {"celsius": 400, "log10_per_second": {"r²SCAN+rVV10": 4.0, "HSE06-D3(BJ)": 3.6, "rev-vdW-DF2": 4.2, "RPBE": 4.1, "ωB97M-V on a cluster": 4.2}, "spread_in_decades": 0.6}]}]}, "notes": ["The first search's path had its top at -0.48 eV from the reactants apart in r²SCAN+rVV10, and a saddle at which none of the step's bonds was clearly changing. So the search was repeated from another seed. That gave a path whose saddles and end reach -0.48 eV, and whose last energy, with any further reactions, is -0.13 eV. It was less sound or not clearly better, so this record gives the first. The first's last energy is +0.02 eV."], "states": {"about": "All of these are r²SCAN+rVV10's, unless a key names another method. An atom's number is its place in the cell, and a bonded neighbour is any atom within about 1.3 times the sum of the covalent radii, which at a saddle can be a mere contact. Energies count from the surface before the step, with any arriving gas far away. An imaginary wavenumber is from DFT's curvature along a direction that the optimiser's model gave, so its size is a lower limit. Stiff vibrations are the harmonic ones above 1300 cm⁻¹, of the atoms around the reacting bonds alone. Atoms' moments are Hirshfeld's. A slab's gap and edges are those of the whole thin slab at its k-points, surface states and underside included, so they aren't the material's own. Where a molecule has no bound empty level, its LUMO is a state of its box. The dipole is the whole cell's, and is positive where its positive end is on top.", "in_order": [{"state": "the surface before the step", "is": "a minimum", "lengths_Å": {"H109–Cl115": 2.1, "O105–H109": 0.97, "W112–Cl115": 2.36}, "stiff_vibrations_per_cm": [3471, 3535], "bonded_neighbours_Å": {"O105": "H109 0.97, Si82 1.62", "H109": "O105 0.97", "W112": "O98 1.86, O104 2.32, Cl113 2.25, Cl116 2.28, Cl114 2.33, Cl115 2.36", "Cl115": "W112 2.36"}, "bader_charges_e": {"O105": -1.48, "H109": 0.63, "W112": 2.48, "Cl115": -0.56}, "moments_muB": {"cell": 1.0, "W112": 0.74}, "gap_eV": {"r²SCAN+rVV10": 0.96, "HSE06-D3(BJ)": 2.03}, "band_edges_from_the_vacuum_eV": {"r²SCAN+rVV10": {"highest_filled": -5.93, "lowest_empty": -4.97}, "HSE06-D3(BJ)": {"highest_filled": -6.7, "lowest_empty": -4.67}}, "dipole_e_Å": -0.51}, {"state": "the arriving gas", "is": "a molecule of N₂H₄", "lengths_Å": {"N117–H119": 1.02}, "stiff_vibrations_per_cm": [1304, 1337, 1673, 1687, 3441, 3454, 3547, 3553], "bonded_neighbours_Å": {"N117": "H120 1.01, H119 1.02, N118 1.43", "H119": "N117 1.02"}, "bader_charges_e": {"N117": -0.69, "H119": 0.33}, "homo_lumo_gap_eV": {"r²SCAN+rVV10": 5.77, "HSE06-D3(BJ)": 6.32}}, {"state": "the adsorbed complex", "is": "a minimum off the path, the lowest that was found with the gas whole, which may lie at another site", "energy_eV": -1.81, "lengths_Å": {"N117–H119": 1.02, "N117–W112": 2.25, "N118–H103": 1.87}, "bonded_neighbours_Å": {"H103": "O100 0.98", "W112": "O98 1.85, N117 2.25, Cl116 2.29, Cl113 2.31, Cl114 2.34, Cl115 2.35", "N117": "H120 1.02, H119 1.02, N118 1.46, W112 2.25", "N118": "H121 1.02, H122 1.02, N117 1.46", "H119": "N117 1.02"}, "bader_charges_e": {"H103": 0.63, "W112": 2.47, "N117": -0.78, "N118": -0.71, "H119": 0.44, "sum over the atoms from the gas": 0.19}, "moments_muB": {"cell": 1.0, "W112": 0.74}, "gap_eV": {"r²SCAN+rVV10": 0.99, "HSE06-D3(BJ)": 2.06}, "dipole_e_Å": -0.12, "other_bonds_since_the_reactants": "O104–W112 parted"}, {"state": "the path's start", "is": "a minimum", "energy_eV": -1.6, "lengths_Å": {"W112–N117": 2.15, "H119–O105": 1.89, "H109–Cl115": 2.31, "N117–H119": 1.03, "O105–H109": 0.97, "W112–Cl115": 2.4}, "other_bonds_since_the_reactants": "W112–N118 formed, and O104–W112 parted"}, {"state": "the saddle", "is": "a saddle", "energy_eV": -0.48, "lengths_Å": {"W112–N117": 2.06, "H119–O105": 0.98, "H109–Cl115": 1.29, "N117–H119": 1.87, "O105–H109": 2.67, "W112–Cl115": 2.73}, "angles_deg": {"H119–N117–W112": 120, "Cl115–W112–N117": 73, "N117–H119–O105": 157, "H109–O105–H119": 81, "O105–H109–Cl115": 109, "W112–Cl115–H109": 97}, "imaginary_wavenumber_per_cm": 314, "stiff_vibrations_per_cm": [1410, 1615, 2813, 3396, 3420, 3495, 3526, 3765], "bonded_neighbours_Å": {"O105": "H119 0.98, Si82 1.61", "H109": "Cl115 1.29", "W112": "O98 1.94, N117 2.06, N118 2.15, Cl116 2.32, Cl114 2.33, Cl113 2.35, Cl115 2.73", "Cl115": "H109 1.29, W112 2.73", "N117": "H120 1.02, N118 1.40, W112 2.06", "H119": "O105 0.98"}, "bader_charges_e": {"O105": -1.49, "H109": 0.37, "W112": 2.39, "Cl115": -0.27, "N117": -0.72, "H119": 0.64}, "moments_muB": {"cell": 1.0, "W112": 0.77}, "gap_eV": {"r²SCAN+rVV10": 0.79, "HSE06-D3(BJ)": 1.89}, "dipole_e_Å": -0.11, "other_bonds_since_the_reactants": "W112–N118 formed, and O104–W112 parted"}, {"state": "the path's end", "is": "a minimum", "energy_eV": -0.75, "lengths_Å": {"W112–N117": 2.05, "H119–O105": 0.98, "H109–Cl115": 1.62, "N117–H119": 1.78, "O105–H109": 4.21, "W112–Cl115": 2.55}, "stiff_vibrations_per_cm": [1398, 1485, 1616, 3320, 3418, 3493, 3502, 3533], "bonded_neighbours_Å": {"O105": "H119 0.98, Si82 1.59", "H109": "O104 1.15, Cl115 1.62", "W112": "O98 1.95, N117 2.05, N118 2.13, Cl113 2.34, Cl116 2.35, Cl114 2.38, Cl115 2.55", "Cl115": "H109 1.62, W112 2.55", "N117": "H120 1.02, N118 1.40, W112 2.05", "H119": "O105 0.98"}, "bader_charges_e": {"O105": -1.5, "H109": 0.59, "W112": 2.41, "Cl115": -0.55, "N117": -0.72, "H119": 0.65}, "moments_muB": {"cell": 1.0, "W112": 0.77}, "gap_eV": {"r²SCAN+rVV10": 0.72, "HSE06-D3(BJ)": 1.83}, "dipole_e_Å": -0.37, "other_bonds_since_the_reactants": "O104–H109 and W112–N118 formed, and O104–W112 parted"}, {"state": "the surface after the step", "is": "a minimum", "lengths_Å": {"W112–N117": 2.02, "H119–O105": 0.97, "N117–H119": 1.92}, "stiff_vibrations_per_cm": [1400, 1623, 3417, 3468, 3504, 3547, 3796], "bonded_neighbours_Å": {"O105": "H119 0.97, Si82 1.60", "W112": "O98 1.90, N117 2.02, N118 2.15, Cl116 2.27, Cl114 2.31, Cl113 2.35", "N117": "H120 1.02, N118 1.43, W112 2.02", "H119": "O105 0.97"}, "bader_charges_e": {"O105": -1.49, "W112": 2.42, "N117": -0.73, "H119": 0.64}, "moments_muB": {"cell": 1.0, "W112": 0.77}, "gap_eV": {"r²SCAN+rVV10": 0.61, "HSE06-D3(BJ)": 1.69}, "band_edges_from_the_vacuum_eV": {"r²SCAN+rVV10": {"highest_filled": -5.37, "lowest_empty": -4.76}, "HSE06-D3(BJ)": {"highest_filled": -6.12, "lowest_empty": -4.42}}, "dipole_e_Å": -0.09, "other_bonds_since_the_reactants": "W112–N118 formed, and O104–W112 parted"}, {"state": "the leaving gas", "is": "a molecule of HCl", "lengths_Å": {"H109–Cl115": 1.28}, "stiff_vibrations_per_cm": [2967], "bonded_neighbours_Å": {"H109": "Cl115 1.28", "Cl115": "H109 1.28"}, "bader_charges_e": {"H109": 0.29, "Cl115": -0.29}, "homo_lumo_gap_eV": {"r²SCAN+rVV10": 7.77, "HSE06-D3(BJ)": 8.29}}]}, "structures": {"about": "Positions in Å of the reacting groups and the atoms that hold them, with the vacuum along +z. The slab is periodic in its plane, so two bonded atoms may be printed a cell apart. The minima and saddles are r²SCAN+rVV10's.", "the path's start": "Si82 3.48 2.69 12.80; O98 3.16 -1.40 13.75; O104 7.16 -1.11 14.33; O105 3.21 2.08 14.28; H109 3.95 1.64 14.74; W112 3.00 -1.70 15.65; Cl113 2.20 -1.90 17.84; Cl114 1.89 -3.77 15.14; Cl115 4.61 -0.02 16.21; Cl116 4.89 -3.06 15.79; N117 1.82 0.09 15.66; N118 0.98 -0.97 15.28; H119 1.97 0.81 14.94; H120 1.60 0.47 16.58; H121 0.27 -1.20 15.97; H122 0.63 -0.86 14.33", "the saddle": "Si82 3.47 2.70 12.83; O98 3.35 -1.48 13.82; O104 7.02 -1.09 14.30; O105 3.41 2.08 14.31; H109 5.17 0.29 15.23; W112 2.90 -1.86 15.67; Cl113 2.32 -1.88 17.94; Cl114 1.67 -3.78 15.16; Cl115 4.82 -0.07 16.42; Cl116 4.73 -3.26 15.91; N117 2.05 0.01 15.63; N118 1.01 -0.89 15.35; H119 2.78 1.37 14.57; H120 1.92 0.41 16.56; H121 0.31 -1.04 16.07; H122 0.63 -0.77 14.41", "the path's end": "Si82 3.46 2.72 12.87; O98 3.39 -1.46 13.75; O104 6.90 -1.28 14.20; O105 3.34 2.20 14.37; H109 6.17 -0.85 14.99; W112 3.15 -1.83 15.65; Cl113 2.76 -1.98 17.95; Cl114 1.77 -3.70 15.18; Cl115 5.14 -0.31 16.11; Cl116 4.89 -3.42 15.62; N117 2.35 0.06 15.74; N118 1.28 -0.82 15.54; H119 2.92 1.37 14.68; H120 2.34 0.43 16.69; H121 0.65 -0.98 16.32; H122 0.81 -0.67 14.65"}, "notes_on_the_results": {"doubts": ["By the path's end, O104–H109 formed, and H109–Cl115 parted too. The equation doesn't show that, and the energies include it.", "At the saddle none of the step's own bonds is clearly forming or breaking: each is either well beyond a bond's length or little changed by the unstable mode, in which H109 moves most. So it's either a very loose saddle or that of another motion on the way, such as a group's turning. Values that rest on it are this path's, and a better path may lie lower."]}, "run_times": ["search for the lowest product with the learned potential PET-MAD and D3(BJ), 2 runs (118 to 122 atoms): 399 to 604 s each on 16 vCPUs (AMD EPYC).", "first guesses at the step's saddles with the learned potential PET-MAD and D3(BJ), 3 runs (118 to 122 atoms): 480 to 671 s each on 16 vCPUs (AMD EPYC, Intel Xeon).", "relaxations with a learned potential, and not DFT, 4 runs (116 to 122 atoms): 25 to 54 s each on one shared H100.", "checks of the proposed structures with the learned potential PET-MAD and D3(BJ), 4 runs (118 to 122 atoms): 37 to 1,398 s each on 8 vCPUs (AMD EPYC, Intel Xeon).", "r²SCAN+rVV10 relaxation in our DFT code, with the learned potential PET-MAD choosing the steps, 23 runs (112 to 122 atoms): 32 to 1,062 s each on 16 vCPUs (AMD EPYC, Intel Xeon).", "r²SCAN+rVV10 single point in our DFT code, with a search for lower electronic states, 29 runs (112 to 122 atoms): 43 to 329 s each on 16 vCPUs (AMD EPYC, AMD EPYC 9755, Intel Xeon, Intel Xeon 6975P-C, Intel Xeon Platinum 8488C).", "r²SCAN+rVV10 relaxation of a molecule in our DFT code, with the learned potential PET-MAD choosing the steps, 4 runs (2 to 6 atoms): 16 to 123 s each on 8 vCPUs (AMD EPYC, Intel Xeon).", "r²SCAN+rVV10 single point of a molecule in our DFT code, with a search for lower electronic states, 4 runs (2 to 6 atoms): 15 to 49 s each on 8 vCPUs (AMD EPYC, AMD EPYC 9755, Intel Xeon).", "search for the step's paths with the learned potential PET-MAD and D3(BJ), 2 runs (122 atoms): 15,042 to 15,921 s each on 16 vCPUs (AMD EPYC).", "searches for saddles and their ends with a learned potential, and not DFT, 6 runs (122 atoms): 16 to 686 s each on one shared H100.", "turning groups about their bonds, with no energies, 2 runs: 3 s each on 4 vCPUs (AMD EPYC).", "r²SCAN+rVV10 search for saddles and their ends in our DFT code, with the learned potential PET-MAD choosing the steps, 2 runs (122 atoms): 9,771 to 32,262 s each on 16 vCPUs (AMD EPYC, Intel Xeon).", "rev-vdW-DF2 single point in our DFT code, with a search for lower electronic states, 2 runs (116 to 120 atoms): 107 to 185 s each on 16 vCPUs (AMD EPYC, Intel Xeon).", "RPBE single point in our DFT code, with a search for lower electronic states, 2 runs (116 to 120 atoms): 75 to 550 s each on 16 vCPUs (AMD EPYC, Intel Xeon).", "HSE06-D3(BJ) single point in our DFT code, with a search for lower electronic states (120 atoms): 15 s on one H100.", "ωB97M-V single point in our DFT code, with a search for lower electronic states (120 atoms): 37 s on one H100.", "rev-vdW-DF2 single point of a molecule in our DFT code, with a search for lower electronic states, 3 runs (2 to 6 atoms): 17 to 28 s each on 8 vCPUs (AMD EPYC, Intel Xeon).", "RPBE single point of a molecule in our DFT code, with a search for lower electronic states, 3 runs (2 to 6 atoms): 8 to 13 s each on 8 vCPUs (AMD EPYC, AMD EPYC 9755, Intel Xeon).", "HSE06-D3(BJ) single point of a molecule in our DFT code, with a search for lower electronic states, 3 runs (2 to 6 atoms): 18 to 25 s each on 8 vCPUs (AMD EPYC, Intel Xeon).", "HSE06-D3(BJ) single point in our DFT code, with a search for lower electronic states (116 atoms): 20 s on one H200.", "rev-vdW-DF2 single points on 4 structures in our DFT code, with a search for lower electronic states, 2 runs (122 atoms): 437 to 714 s each on 16 vCPUs (Intel Xeon).", "RPBE single points on 4 structures in our DFT code, with a search for lower electronic states, 2 runs (122 atoms): 295 to 525 s each on 16 vCPUs (Intel Xeon).", "HSE06-D3(BJ) single points on 4 structures in our DFT code, with a search for lower electronic states, 2 runs (122 atoms): 77 to 92 s each on one H100.", "r²SCAN+rVV10 force constants by finite differences in our DFT code, 9 runs (116 to 122 atoms): 1,298 to 3,508 s each on 16 vCPUs (AMD EPYC, Intel Xeon).", "r²SCAN+rVV10 force constants by finite differences in our DFT code, 3 runs (2 to 6 atoms): 40 to 100 s each on 8 vCPUs (AMD EPYC, Intel Xeon).", "single points of a molecule or a capped cluster in HSE06-D3(BJ), ωB97M-V, r²SCAN+rVV10, in a triple-zeta basis, in our DFT code, 7 runs (2 to 25 atoms): 3 to 255 s each on 8 vCPUs (AMD EPYC, Intel Xeon)."]}